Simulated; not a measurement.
{"formula": "Ni(NO3)2", "space_group": "Pmn2_1", "property": "refractive index and optical absorption", "method": {"name": "r²SCAN+U by independent particles, moved to HSE06's gap, without excitons, local fields, phonons or spin–orbit coupling", "program": "dft", "known_error": "We have no test on magnets, and in our tests on 54 other crystals with direct gaps over 1.2 eV, it missed the refractive index measured below the gap by 3% on average."}, "notes": ["In a magnet one shift for all transitions is crude, and those within an ion's own shell, which colour many such crystals, are missing.", "The nitrate ion also absorbs light near 4.1 eV, by an excitation within the ion, which a band gap leaves out (in water at 303 nm: Holliman et al., 2017, Sci. Rep. 7, 11105).", "The onsets share the error of HSE06's gap. In our tests on 44 magnetic insulators of 3d metals, HSE06 missed the measured gap, mostly an edge of absorption, by 0.7 eV on average, and was usually too wide.", "The remaining notes are on the crystal's structure and ground state.", "In our tests on oxides of divalent Mn or Ni, the gap in r²SCAN with a U was mostly too narrow, by up to 1.8 eV.", "r²SCAN+U can choose the wrong magnetic order, or give one to a crystal that really has none."], "caution": "The crystal's structure or ground state is in some doubt; see the notes after the results.", "structure": {"cell": {"a": 11.505, "b": 4.616, "c": 8.733}, "sites": [["Ni", "4b", 0.2491, 0.2506, 0], ["N", "2a", 0, 0.2454, 0.0266], ["N", "2a", 0, 0.7136, 0.4758], ["N", "4b", 0.2165, 0.7253, 0.8206], ["O", "2a", 0, 0.095, 0.9122], ["O", "2a", 0, 0.5576, 0.5882], ["O", "4b", 0.0931, 0.3307, 0.0907], ["O", "4b", 0.0928, 0.8003, 0.412], ["O", "4b", 0.2093, 0.9004, 0.7132], ["O", "4b", 0.2121, 0.4587, 0.7967], ["O", "4b", 0.229, 0.8129, 0.9562]], "relaxed_in": "r²SCAN+U (U = 2.4 eV on Ni)", "starting_structure": "a calculated one from the Open Quantum Materials Database"}, "values": {"refractive_index_at_long_wavelengths": 1.65, "electronic_permittivity": 2.74, "refractive_index_at_589_nm": 1.68, "refractive_index_at_589_nm_by_polarisation": {"along a": 1.64, "along b": 1.68, "along c": 1.73}, "birefringence_at_long_wavelengths": 0.088, "birefringence_at_589_nm": 0.091, "abbe_number": 32, "onset_of_direct_absorption_at_1_per_μm_eV": 4.71, "onset_above_band_gap_eV": 0.08, "onset_of_direct_absorption_at_10_per_μm_eV": 5.5, "direct_absorption_at_589_nm_per_μm": 0, "efficiency_of_an_ideal_solar_cell_0.5_μm_thick_by_direct_absorption_percent": 0.0}, "ground_state": {"method": "r²SCAN+U", "program": "dft", "energy_above_hull_meV_per_atom": 26, "magnetic_order": "antiferromagnetic"}, "notes_on_the_results": {"notes": ["Every transition is moved up by 1.41 eV, which makes the least direct gap 4.71 eV, as in HSE06. The band gap in HSE06 is 4.63 eV, and without phonons nothing is absorbed between the two.", "The transition across r²SCAN+U's least direct gap is weak: its Kane energy 2|p|²/m is 0.02 eV, as a mean over polarisations (0.05 along a, 0.00 along b and 0.00 along c). Several states lie at each end, and the Kane energy is summed over those at one end. The first transition at that point whose mean Kane energy is 1 eV or more lies 1.88 eV higher.", "The polarisations' onsets lie close together: their spread, from where one reaches 1 per μm to where all do, is 0.03 eV.", "Up to 12 eV, the mean ε₂, smoothed by 0.1 eV, has peaks of 6.6 at 7.1 eV and 0.58 at 8.9 eV.", "The remaining notes are on the crystal's structure and ground state.", "The crystal's relaxation moved far from the starting structure.", "The crystal lies 26 meV per atom above another structure of this formula, one from the Materials Project in space group Pa-3."]}, "run_times": {"this_property": ["HSE06 single point with band energies (72 atoms, 4 k-points, bands at 6 k-points, spin-polarised): 3.4 min on 32 vCPUs (Intel Xeon).", "r²SCAN+U single point with independent-particle optics (72 atoms, 48 k-points, 24-point k-mesh for the optics, 499 bands, k·p interpolation between the k-points, spin-polarised): 7.8 min on 16 vCPUs (Intel Xeon).", "r²SCAN+U single point with independent-particle optics (72 atoms, 48 k-points, 1 k-point for the optics, 149 empty bands, spin-polarised): 7.0 min on 16 vCPUs (Intel Xeon).", "Together these used 5.7 vCPU-hours."]}}